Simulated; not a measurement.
{"formula": "In2PaNbO8", "space_group": "Cmmm", "property": "electric field gradients and quadrupole couplings", "method": {"name": "r²SCAN", "program": "dft", "known_error": "In our tests on 74 crystals, 83 quadrupole couplings of various elements lay typically 10% from the measured ones, and within 25% four times in five, though small ones can be far off."}, "notes": ["The gradients are for atoms at rest. Vzz is the tensor's principal value of largest size. A coupling is the size of eQVzz/h, for the isotope's tabulated quadrupole moment Q (Stone, IAEA, INDC(NDS)-0833, 2021). A site's number counts its element's sites in the structure's order. The gradients are calculated with harder PAW data than usual, which can change the gradients at elements other than Pa by about a tenth.", "Spin–orbit coupling is left out, which can move the gradients at and beside In and Pa. In our tests it moved some heavy elements' by next to nothing, and Bi's in Bi₂Se₃ by over half.", "The remaining notes are on the crystal's structure and ground state.", "Few compounds of Pa have been made, so a missing competing phase is likelier than usual.", "Where empty 5f levels set the gap, that in r²SCAN can be far narrower than a hybrid functional's, and we haven't tested it against measurement.", "With spin–orbit coupling a gap in r²SCAN is usually too narrow, so it needn't be nearer the real one than the gap without."], "caution": "Some of these results are doubtful; see the notes after them.", "structure": {"cell": {"a": 6.847, "b": 6.957, "c": 6.664}, "sites": [["In", "4k", 0, 0, 0.2606], ["Pa", "2b", 0.5, 0, 0], ["Nb", "2c", 0.5, 0, 0.5], ["O", "4g", 0.1934, 0, 0], ["O", "4h", 0.211, 0, 0.5], ["O", "8n", 0, 0.3139, 0.2702]], "relaxed_in": "r²SCAN", "starting_structure": "a calculated one from the Alexandria database"}, "values": {"sites": {"In": {"Vzz_1e21_V_per_m2": -6.02, "asymmetry": 0.14, "isotope": "115In", "quadrupole_coupling_size_MHz": 112, "highest_NQR_line_MHz": 18.7}, "Pa": {"Vzz_1e21_V_per_m2": 64.9, "asymmetry": 0.43, "Vzz_axis": "along b"}, "Nb": {"Vzz_1e21_V_per_m2": 6.86, "asymmetry": 0.62, "isotope": "93Nb", "quadrupole_coupling_size_MHz": 53.0, "highest_NQR_line_MHz": 8.56}, "O1": {"Vzz_1e21_V_per_m2": 3.73, "asymmetry": 0.78, "isotope": "17O", "quadrupole_coupling_size_MHz": 2.31, "highest_NQR_line_MHz": 0.632}, "O2": {"Vzz_1e21_V_per_m2": -5.04, "asymmetry": 0.19, "isotope": "17O", "quadrupole_coupling_size_MHz": 3.12, "highest_NQR_line_MHz": 0.93}, "O3": {"Vzz_1e21_V_per_m2": 4.07, "asymmetry": 0.81, "isotope": "17O", "quadrupole_coupling_size_MHz": 2.52, "highest_NQR_line_MHz": 0.687}}}, "ground_state": {"method": "r²SCAN", "program": "dft", "energy_above_hull_meV_per_atom": 32, "magnetic_order": "none"}, "notes_on_the_results": {"notes": ["Where the asymmetry is near 1, Vzz's sign and axis say little."]}, "run_times": {"this_property": ["r²SCAN single point with electric field gradients (12 atoms, 256 k-points, 800 eV cutoff): 51 s on 4 vCPUs (Intel Xeon)."]}}